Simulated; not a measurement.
{"formula": "BaMg2Ge2", "space_group": "I4/mmm", "property": "electric field gradients and quadrupole couplings", "method": {"name": "r²SCAN", "program": "dft", "known_error": "In our tests on 74 crystals, 83 quadrupole couplings of various elements lay typically 10% from the measured ones, and within 25% four times in five, though small ones can be far off."}, "notes": ["The gradients are for atoms at rest. Vzz is the tensor's principal value of largest size. A coupling is the size of eQVzz/h, for the isotope's tabulated quadrupole moment Q (Stone, IAEA, INDC(NDS)-0833, 2021)."], "caution": "Some of these results are doubtful; see the notes after them.", "values": {"sites": {"Ba": {"Vzz_1e21_V_per_m2": 6.68, "asymmetry": 0.0, "isotope": "137Ba", "quadrupole_coupling_size_MHz": 38.1, "highest_NQR_line_MHz": 19.1}, "Mg": {"Vzz_1e21_V_per_m2": -0.19, "asymmetry": 0.0, "Vzz_axis": "along c", "isotope": "25Mg", "quadrupole_coupling_size_MHz": 0.924, "highest_NQR_line_MHz": 0.277}, "Ge": {"Vzz_1e21_V_per_m2": 12.6, "asymmetry": 0.0, "isotope": "73Ge", "quadrupole_coupling_size_MHz": 59.7, "highest_NQR_line_MHz": 9.94}}}, "structure": {"cell": {"a": 4.667, "c": 11.348}, "sites": [["Ba", "2a", 0, 0, 0], ["Mg", "4d", 0, 0.5, 0.25], ["Ge", "4e", 0, 0, 0.3839]], "relaxed_in": "r²SCAN", "starting_structure": "a measured one from the Crystallography Open Database"}, "ground_state": {"method": "r²SCAN", "program": "dft", "energy_above_hull_meV_per_atom": 0, "magnetic_order": "none"}, "notes_on_the_results": {"notes": ["At Ba and Ge, a coarser mesh of k-points may change the gradient by up to a quarter, or by 0.04 × 10²¹ V/m² where it is small.", "The remaining notes are on the crystal's structure and ground state.", "Learned potentials relaxed some other structures of this formula and put them higher, and DFT didn't calculate them, so one may still be lower."]}, "run_times": {"this_property": ["r²SCAN single point with electric field gradients, 2 runs (5 atoms): 17 s (1,600 k-points) and 27 s (3,200 k-points) on 4 vCPUs (Intel Xeon)."]}}